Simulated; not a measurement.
{"material": "amorphous Y₃₉Hf₃₁Al₃₀ oxide", "nominal_atomic_percent": {"Al": 11.3, "Hf": 11.68, "O": 62.34, "Y": 14.69}, "how_its_cells_were_made": "The learned potential PET-MAD-S 1.6 cooled 6 melts of about 100 atoms (starting temperature 3900 to 4500 K) at 86 to 99 K/ps, with its pressure corrected to DFT's, to 45% of their starting temperature, and then to 300 K in a few ps. VASP, in r²SCAN+rVV10 without spin, then relaxed each glass's atoms and volume at 0 K. Springs kept the hot anions from pairing. So fast a quench leaves more disorder than a real glass has, and the composition may really crystallise or unmix.", "cell": "Number 2 of 6. One cell's values scatter about the glass's.", "atoms_in_the_cell": {"Al": 12, "Hf": 11, "O": 61, "Y": 14}, "structure": {"method": "A learned potential's quench, last relaxed in r²SCAN+rVV10 by our DFT code.", "cubic_cell_side_angstrom": 10.818, "positions_angstrom": {"Al": [[0.34, 7.6, 6.9], [7.92, 3.94, 8.35], [8.22, 3.03, 5.33], [1.93, 4.65, 6.26], [10.15, 4.65, 0.89], [10.11, 10.8, 6.86], [5.72, 5.84, 8.28], [1.88, 1.84, 6.92], [7.78, 2.97, 0.07], [4.39, 10.57, 7.66], [9.36, 1.02, 4.01], [1.93, 2.74, 0.77]], "Hf": [[5.24, 8.1, 5.39], [10.81, 9.11, 4.13], [8.09, 8.63, 2.54], [2.94, 7.44, 8.35], [8.18, 7.76, 6.86], [5.76, 10.06, 10.74], [3.66, 2.63, 4.21], [5.02, 7.73, 2.28], [4.95, 1.95, 1.45], [0.53, 3.16, 3.75], [8.3, 0.73, 9.2]], "O": [[3.09, 6.56, 1.95], [5.46, 6.4, 4.06], [3.49, 9.38, 8.6], [9.02, 8.1, 4.38], [2.23, 2.89, 2.53], [3.32, 1.23, 7.83], [6.92, 9.06, 6.05], [6.68, 8.44, 1.01], [9.76, 6.52, 6.45], [1.91, 2.19, 5.18], [10.21, 10.76, 9.58], [7.72, 1.57, 4.45], [8.72, 0.89, 7.31], [7.18, 2.54, 9.24], [7.78, 4.48, 4.38], [8.81, 1.61, 0.21], [4.2, 0.9, 3.12], [1.34, 9.26, 0.2], [8.23, 7.48, 8.81], [7.01, 5.18, 9.25], [7.64, 9.85, 9.85], [6.4, 6.53, 6.75], [4.87, 4.36, 7.83], [1.51, 1.08, 0.47], [4.6, 10.08, 6.01], [7.43, 3.65, 6.74], [2.17, 6.29, 9.98], [1.65, 3.48, 7.54], [3.38, 4.57, 5.2], [9.49, 8.68, 0.99], [8.18, 6.58, 2.38], [6.35, 0.53, 1.29], [9.51, 3.94, 8.92], [0.96, 10.06, 2.75], [6.19, 3.27, 0.69], [0.84, 0.57, 7.43], [5.67, 0.32, 8.75], [10.31, 0.0, 5.13], [9.8, 9.05, 7.17], [1.55, 6.12, 7.24], [0.85, 4.94, 4.88], [10.23, 6.2, 10.77], [6.23, 9.02, 3.5], [9.9, 2.7, 5.08], [10.53, 4.61, 2.58], [9.0, 10.38, 2.98], [0.54, 7.27, 3.16], [3.53, 3.22, 0.07], [0.74, 3.85, 0.16], [3.76, 8.43, 3.8], [8.42, 4.4, 0.83], [5.71, 6.11, 1.14], [1.16, 8.26, 5.5], [10.35, 1.77, 2.72], [4.97, 3.52, 2.96], [3.79, 7.27, 6.5], [0.99, 8.26, 8.45], [5.11, 2.25, 5.45], [4.67, 6.78, 9.28], [4.24, 9.0, 0.93], [4.13, 0.69, 0.06]], "Y": [[1.72, 10.63, 9.35], [0.54, 4.89, 8.99], [10.3, 0.16, 1.15], [3.88, 5.45, 0.2], [6.76, 4.76, 2.48], [7.76, 6.59, 0.03], [1.08, 7.33, 1.04], [5.64, 4.63, 5.64], [9.64, 5.96, 4.15], [9.86, 8.66, 9.62], [5.99, 0.26, 4.62], [4.83, 2.45, 8.99], [2.47, 6.73, 4.22], [2.79, 10.38, 1.77]]}}, "density": {"method": "The volume that VASP's r²SCAN+rVV10 gave after the learned potential's quench.", "known_error": "It was 4% from the measured density (root mean square) in 45 oxide glasses and dense films.", "g_per_cm3": 5.91}, "thermal_conductivity": {"method": "Calculated by the harmonic theory of Allen and Feldman, in r²SCAN+rVV10 without spin, by our plane-wave PAW DFT code. That relaxed the cell's atoms again at its volume, to 0.003 eV/Å, and found its force constants by perturbation theory, at 500 eV and Γ. They were interpolated to 4×4×4 wavevectors, with the long-ranged forces of the Born charges. A mode's diffusivity sums its couplings to the others by the heat flux, and we gave that sum's delta function a Gaussian's standard deviation of 1.2 meV, which is four spacings of the lower half of the modes. The modes have Bose–Einstein statistics, and the structure is frozen at every temperature. Anharmonicity, the long free paths of sound waves, any electrons' heat and a film's interfaces are left out.", "known_error": "It usually reads low, and it failed its check on films. For about 55 bulk oxide glasses at room temperature, it gave a median 0.8 of the measured value, and 0.65 to 1.1 for eight in ten. About a quarter of those were measured as diffusivities, which we multiplied by our own heat capacities. For 19 oxide and nitride films the median was 0.8 too, but that range was 0.5 to 1.6, and it predicted the changes between one laboratory's films no better than assuming none. In–Zn and In–Ga–Zn oxides read 0.45 to 0.75, and no oxide of Hf or Zr could be checked. Other temperatures are nearly unchecked, and the cold values can be much lower still, as Si₃N₄'s was at 100 K.", "cautions": ["Some of these results are doubtful; see the notes after them."], "at_300_k_w_per_m_k": 0.849, "along_x_y_and_z_at_300_k_w_per_m_k": [0.872, 0.856, 0.819], "by_temperature_w_per_m_k": {"100 K": 0.417, "150 K": 0.583, "200 K": 0.704, "250 K": 0.789, "300 K": 0.849, "400 K": 0.924, "500 K": 0.966, "600 K": 0.991}, "notes_on_the_results": {"cautions": ["In this cell, some interpolated modes away from Γ are imaginary, and are left out."]}}, "dielectric_response": {"method": "Perturbation theory in r²SCAN+rVV10 by our DFT code, on a shifted 2×2×2 mesh, with the ions' part from the harmonic modes at Γ. One soft mode can dominate that part in a cell.", "known_error": "These weren't themselves checked against measurements. In 356 oxide cells both constants were a median 2% above those of a method in VASP, whose static constant erred by about 25% against measured oxides. That one was 1.6 to 1.8 times too high for five of nine films with much La or Zr, and only 0.4 to 0.6 of the four highest measured constants, those of Nb₂O₅, SrTa₂O₆, LaLuO₃ and a bismuth borate.", "electronic_dielectric_constant": 3.64, "static_dielectric_constant": 16.0, "mean_born_charges_e": {"Al": 2.82, "Hf": 4.53, "O": -2.23, "Y": 3.74}}, "run_times": ["r²SCAN+rVV10 relaxation, perturbation theory with a field and Allen–Feldman sums in our DFT code (98 atoms): 625 s on 16 vCPUs (AMD EPYC)."]}